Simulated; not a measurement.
{"formula": "Sn2O3", "space_group": "C2/m", "property": "Seebeck coefficient against doping and temperature", "of": {"carriers": "electrons"}, "method": {"name": "Boltzmann equation at a constant relaxation time, on r²SCAN's bands with spin–orbit coupling and without rVV10", "program": "The DFT code and BoltzTraP2 26.3.1", "known_error": "In our only tests with gaps over 1 eV in r²SCAN, on three oxides and TiCoSb, whose gaps reach 2.2 eV, it fell short of all 14 measured coefficients, typically by a third."}, "notes": ["BoltzTraP2 interpolated the bands from 588 k-points that symmetry leaves distinct, and misses further points near the edges by about 1 meV.", "Each mass is that of one parabolic band with as many electrons and the same conductivity or Seebeck coefficient.", "The values without an axis are for grains of all orientations side by side. In so low a symmetry the axes are the conductivity's principal ones, which are found anew at each doping and temperature.", "While one sign of carrier conducts, the coefficient depends on how the relaxation time changes with energy, and not on its length. The second set of values has scattering in proportion to the density of states, which in doped crystals missed measurements by more, nearly always falling short, and sometimes had the wrong sign.", "Doping only moves the Fermi level in the static crystal's bands, which is crude at 10²¹ per cm³. Phonon drag and polarons are left out, and whether the crystal can be so doped or so heated isn't calculated.", "The remaining notes are on the crystal's structure and ground state.", "The gap in r²SCAN+rVV10 is typically 20 to 30% too narrow, by our tests."], "caution": "Some of these results are doubtful; see the notes after them.", "values": {"net_doping_per_cm3": [1e+18, 1e+19, 1e+20, 1e+21], "seebeck_coefficient_microvolt_per_K": {"300 K": [-424, -232, -79, -39], "600 K": [-514, -318, -140, -67], "900 K": [-572, -375, -191, -91]}, "seebeck_coefficient_with_scattering_by_density_of_states_microvolt_per_K": {"300 K": [-372, -185, -47, 38], "600 K": [-462, -267, -97, 24], "900 K": [-514, -317, -134, 4]}, "seebeck_coefficient_by_axis_microvolt_per_K": {"best conducting": {"300 K": [-420, -228, -71, -54], "600 K": [-504, -308, -127, -88], "900 K": [-558, -361, -207, -115]}, "second": {"300 K": [-426, -234, -84, -31], "600 K": [-522, -326, -149, -58], "900 K": [-587, -390, -175, -81]}, "third": {"300 K": [-426, -234, -83, -21], "600 K": [-519, -323, -144, -39], "900 K": [-573, -376, -188, -57]}}, "conductivity_over_relaxation_time_1e18_per_ohm_m_s": {"300 K": [0.075, 0.75, 6.9, 50], "600 K": [0.07, 0.7, 6.6, 49], "900 K": [0.065, 0.65, 6.2, 47]}, "conductivity_over_relaxation_time_by_axis_1e18_per_ohm_m_s": {"best conducting": {"300 K": [0.09, 0.89, 7.8, 67], "600 K": [0.08, 0.79, 7.1, 67], "900 K": [0.07, 0.7, 6.8, 67]}, "second": {"300 K": [0.072, 0.72, 7.0, 43], "600 K": [0.07, 0.7, 6.9, 42], "900 K": [0.069, 0.69, 6.4, 40]}, "third": {"300 K": [0.063, 0.62, 6.0, 39], "600 K": [0.06, 0.6, 5.8, 38], "900 K": [0.057, 0.57, 5.5, 35]}}, "undoped_seebeck_coefficient_microvolt_per_K": {"900 K": -433}, "undoped_seebeck_coefficient_with_scattering_by_density_of_states_microvolt_per_K": {"900 K": -836}, "undoped_seebeck_coefficient_by_axis_microvolt_per_K": {"best conducting": {"900 K": -143}, "second": {"900 K": -546}, "third": {"900 K": -773}}, "undoped_conductivity_over_relaxation_time_1e18_per_ohm_m_s": {"900 K": 0.00096}, "undoped_conductivity_over_relaxation_time_by_axis_1e18_per_ohm_m_s": {"best conducting": {"900 K": 0.0012}, "second": {"900 K": 0.00087}, "third": {"900 K": 0.00077}}, "undoped_carriers_of_each_sign_per_cm3": {"900 K": 1.1e+16}, "fermi_level_above_the_conduction_band_bottom_eV": {"300 K": [-0.06, 0.0, 0.12, 0.49], "600 K": [-0.18, -0.06, 0.1, 0.47], "900 K": [-0.32, -0.14, 0.07, 0.44]}, "conductivity_mass_in_electron_masses": {"300 K": [0.38, 0.38, 0.41, 0.57], "600 K": [0.4, 0.4, 0.43, 0.58], "900 K": [0.43, 0.43, 0.45, 0.6]}, "seebeck_mass_in_electron_masses": {"300 K": [0.58, 0.58, 0.59, 1.3], "600 K": [0.59, 0.59, 0.6, 1.1], "900 K": [0.61, 0.62, 0.64, 1.1]}, "highest_power_factor_over_relaxation_time_1e10_W_per_m_K2_s": {"300 K": 7.6, "600 K": 22, "900 K": 39}, "doping_at_that_power_factor_per_cm3": {"300 K": 1e+21, "600 K": 1e+21, "900 K": 1e+21}, "seebeck_coefficient_at_that_power_factor_microvolt_per_K": {"300 K": -39, "600 K": -67, "900 K": -91}, "with_a_coefficient_of_at_least_100_microvolt_per_K": {"highest_power_factor_over_relaxation_time_1e10_W_per_m_K2_s": {"300 K": 4.9, "600 K": 13, "900 K": 32}, "doping_at_that_power_factor_per_cm3": {"300 K": 4e+19, "600 K": 1e+20, "900 K": 6e+20}, "seebeck_coefficient_at_that_power_factor_microvolt_per_K": {"300 K": -136, "600 K": -140, "900 K": -100}}, "gap_of_these_bands_eV": 1.54}, "structure": {"cell": {"a": 14.534, "b": 3.213, "c": 7.874, "beta": 121.63}, "sites": [["Sn", "4i", 0.1198, 0, 0.359], ["Sn", "4i", 0.3504, 0, 0.1784], ["O", "4i", 0.1342, 0, 0.6418], ["O", "4i", 0.1802, 0, 0.0165], ["O", "4i", 0.4898, 0, 0.7292]], "relaxed_in": "r²SCAN+rVV10", "starting_structure": "a calculated one from the Alexandria database"}, "ground_state": {"method": "r²SCAN+rVV10", "program": "dft", "energy_above_hull_meV_per_atom": 122, "magnetic_order": "none"}, "notes_on_the_results": {"notes": ["The bands have a gap of 1.54 eV, against a gap of 1.55 eV without spin–orbit coupling.", "Within 0.3 eV of their bottom, the conduction bands have minima at a point near k = (0.63, 0, −0.46) (2 valleys). Here k is in the reciprocal axes of the conventional cell. Valleys with a barrier of under 15 meV between them count as one.", "The undoped values hang on the gap, and the coefficient above all on the assumption that electrons and holes have the same relaxation time. At 900 K they hold only for a perfect crystal, since a real one's defects can outnumber so few carriers. At 900 K the coefficient can be tens of μV/K off, since the sums count no state over 18 kT from the Fermi level. At 300 and 600 K the gap is too wide for the sums to give them.", "The highest power factor is sought among the dopings of 10¹⁷ to 10²¹ per cm³ that give the coefficient the carriers' own sign, and leave the Fermi level within 0.5 eV of the gap. At 300, 600 and 900 K it is still rising at one of those limits. At 300, 600 and 900 K its coefficient is under 100 μV/K in size, so the carriers' own conduction of heat would leave a poor thermoelectric.", "The remaining notes are on the crystal's structure and ground state.", "Another structure of this formula, one from OQMD in space group R-3, lies 37 meV per atom below the crystal."]}, "run_times": {"this_property": ["r²SCAN single point, 2 runs (10 atoms): 8 s (81 k-points) and 11 s (225 k-points) on 4 vCPUs (AMD EPYC).", "r²SCAN single point with band energies (10 atoms, 81 k-points, bands at 132 k-points): 6 s on 16 vCPUs (AMD EPYC).", "r²SCAN single point with band energies, 2 runs (10 atoms, 81 k-points): 8 s (bands at 15 k-points) and 11 s (bands at 34 k-points) on 4 vCPUs (AMD EPYC).", "r²SCAN+SOC single point with band energies, 3 runs (10 atoms, 81 k-points): from 14 s (bands at 64 k-points) to 41 s (bands at 294 k-points) on 16 vCPUs (AMD EPYC), summing to 91 s.", "BoltzTraP2, band interpolation and Boltzmann transport (10 atoms, 4 bands, 588 irreducible k-points): 6 s on 4 vCPUs (AMD EPYC).", "BoltzTraP2, band interpolation and search for valleys (10 atoms, 4 bands, 588 irreducible k-points): 4 s on 4 vCPUs (AMD EPYC).", "Together these used 29 vCPU-minutes."]}}